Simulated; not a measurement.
{"material": "amorphous Ge₂₀Sb₅S₄₈Te₂₇", "nominal_atomic_percent": {"Ge": 20.0, "S": 48.0, "Sb": 5.0, "Te": 27.0}, "how_its_cells_were_made": "A learned potential (a NEP) cooled 6 melts of about 100 atoms (starting temperature 1200 K) at 0.7 K/ps, under 0.3 GPa, and another, PET-MAD, annealed them. VASP, in r²SCAN+rVV10 without spin, then relaxed each glass's atoms and volume at 0 K. The melts were cooled under a load, which was chosen to bring six trial glasses near their measured densities. So fast a quench leaves more disorder than a real glass has, and the composition may really crystallise or unmix.", "cells": 6, "density": {"method": "The volume that VASP's r²SCAN+rVV10 gave after the learned potential's quench.", "known_error": "It was about 4% under the measured density in 32 chalcogenide glasses and films.", "g_per_cm3": 3.83}, "thermal_conductivity": {"method": "Calculated by the harmonic theory of Allen and Feldman, in r²SCAN+rVV10 without spin, by our plane-wave PAW DFT code. That relaxed each cell's atoms again at its volume, to 0.003 eV/Å, and found its force constants by perturbation theory, at 300 eV and Γ. They were interpolated to 4×4×4 wavevectors, with the long-ranged forces of the Born charges. Those forces are left out in cells 2 and 3, where the filled and empty levels at that k-point, which may be a defect's, lie within 0.5 eV, and the levels there are smeared by 0.05 eV. A mode's diffusivity sums its couplings to the others by the heat flux, and we gave that sum's delta function a Gaussian's standard deviation of 0.47 to 0.49 meV, which is four spacings of the lower half of the modes. The modes have Bose–Einstein statistics, and the structure is frozen at every temperature. Anharmonicity, the long free paths of sound waves, any electrons' heat and a film's interfaces are left out.", "known_error": "It usually reads low, and it failed its check on changes. For about 35 chalcogenide glasses and films at room temperature, it gave a median of about 0.75 of the measured value, and 0.6 to 1.15 for eight in ten. Most bulk selenides read about 0.7, as did Ge₂Sb₂Te₅, the best-measured film, while one laboratory's films and two Te-rich glasses mostly read high. It followed the changes among bulk Ge–Ga–Se glasses, but among like tellurides it did worse than assuming none. Other temperatures are unchecked, and many such glasses soften or crystallise below 600 K.", "numerical_tests": "In tests on about ten chalcogenide cells, another k-point moved the value at 300 K by up to 4%, and the recommended 500 eV by about 1% at most. Leaving out the Born charges' forces lowered it by 2 to 6%. VASP's force constants, with our own sum, gave 7% more in one cell. Twice the atoms moved GeSe₂'s by −1 ± 3%.", "cautions": ["Some of these results are doubtful; see the notes after them."], "at_300_k_w_per_m_k": 0.141, "its_standard_error_over_the_cells": 0.004, "by_cell_at_300_k_w_per_m_k": {"1": 0.154, "2": 0.132, "3": 0.134, "4": 0.129, "5": 0.153, "6": 0.142}, "thermal_diffusivity_at_300_k_mm2_per_s": 0.114, "by_temperature_w_per_m_k": {"100 K": 0.122, "150 K": 0.131, "200 K": 0.136, "250 K": 0.139, "300 K": 0.141, "400 K": 0.142, "500 K": 0.143, "600 K": 0.144}, "notes_on_the_results": {"cautions": ["In cells 3 and 4, some interpolated modes away from Γ are imaginary, and are left out."]}}, "minimum_thermal_conductivity": {"method": "Cahill and Pohl's formula, for comparison, with the speeds of sound from Voigt's averages of VASP's r²SCAN+rVV10 elastic constants. For those a learned potential proposed how the ions follow a strain.", "known_error": "It reads high. For about 35 chalcogenides, the value at 300 K was a median 1.3 times the measured one, and 1.1 to 2.1 for eight in ten. Such cells' Young's moduli average about 14% under the measured ones, so the speeds are probably a little low.", "longitudinal_and_transverse_speeds_km_per_s": [2.33, 1.28], "at_300_k_w_per_m_k": 0.27, "at_high_temperature_w_per_m_k": 0.28}, "thermodynamics": {"method": "Our harmonic sums over the same r²SCAN+rVV10 modes of our DFT code, at constant volume.", "known_error": "They weren't checked against measurements. They leave out anharmonicity, expansion, the glass transition and the configurational entropy.", "heat_capacity_j_per_g_k": {"100 K": 0.215, "150 K": 0.265, "200 K": 0.295, "250 K": 0.313, "300 K": 0.324, "400 K": 0.336, "500 K": 0.342, "600 K": 0.346}, "vibrational_entropy_at_300_k_j_per_k_and_mole_of_atoms": 37.4, "zero_point_energy_mev_per_atom": 34.1}, "vibrations": {"method": "Our sums over the same harmonic r²SCAN+rVV10 modes and Allen–Feldman diffusivities of our DFT code, with the cells pooled. A participation ratio is 1 where all atoms share a mode's energy equally.", "known_error": "They weren't checked against measurements. In four cells of various glasses, VASP's wavenumbers agreed within about 5 cm⁻¹ (root mean square). So small a cell describes the lowest band poorly, and overstates a localised mode's participation ratio.", "columns": ["per cent of the modes", "their mean diffusivity in mm²/s", "per cent of the conductivity at 300 K", "their mean participation ratio at Γ", "per cent of the infrared intensity at Γ, by the Born charges of cells 1, 4, 5 and 6"], "by_wavenumber_per_cm": {"0 to 50": [15.3, 0.295, 43.3, 0.31, 1.3], "50 to 100": [19.9, 0.158, 30.0, 0.35, 4.0], "100 to 150": [16.5, 0.09, 14.0, 0.3, 6.6], "150 to 200": [14.0, 0.043, 5.5, 0.19, 6.9], "200 to 250": [2.9, 0.009, 0.2, 0.07, 2.2], "250 to 300": [3.2, 0.014, 0.4, 0.04, 12.8], "300 to 350": [9.8, 0.026, 2.0, 0.09, 21.8], "350 to 400": [11.4, 0.039, 3.3, 0.15, 31.4], "400 to 450": [6.7, 0.027, 1.3, 0.12, 13.0], "450 to 500": [0.2, 0.0, 0.0, 0.04, 0.1]}}, "dielectric_response": {"method": "Perturbation theory in r²SCAN+rVV10 by our DFT code, on one shifted k-point, with the ions' part from the harmonic modes at Γ. One soft mode can dominate that part in a cell, so these are medians over cells 1, 4, 5 and 6.", "known_error": "These weren't checked against measurements, and defect levels in a quenched cell's gap can inflate them. In 99 chalcogenide cells the electronic constant was a median 6% above that of a method in VASP, and the static one 9%. In cells 1 and 4, the program warned that the k-points may be too few for this response.", "electronic_dielectric_constant": 7.42, "static_dielectric_constant": 12.6, "mean_born_charges_e": {"Ge": 2.7, "S": -1.48, "Sb": 2.55, "Te": 0.15}}, "run_times": ["r²SCAN+rVV10 relaxation, perturbation theory with a field and Allen–Feldman sums in our DFT code, 4 runs (99 to 101 atoms): 778 to 930 s each on 16 vCPUs (AMD EPYC).", "r²SCAN+rVV10 relaxation, perturbation theory and Allen–Feldman sums in our DFT code, 2 runs (99 to 101 atoms): 748 to 805 s each on 16 vCPUs (AMD EPYC)."]}